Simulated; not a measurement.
{"formula": "Sb2Se3", "space_group": "Pnma", "property": "point defect", "of": {"defect": "F on Se's site", "site": ["Se", "4c", 0.3721, 0.25, 0.5542]}, "method": {"name": "HSE06 supercell at one k-point, with the atoms relaxed from where r²SCAN+rVV10 left them after a search in PBEsol, and corrected for its size, with r²SCAN+rVV10's changes of energy in a larger supercell of 120 atoms", "program": "VASP 6.6.1, with our DFT code for the band gap and the permittivities, and pydefect 0.10.1 for the correction", "known_error": "Twenty donors' levels were 0.13 eV from measured ones on average, but the eight deeper than 0.1 eV were 0.3 off and the worst 1.2; those tests had no larger supercell and no relaxation in the hybrid."}, "notes": ["Only the nearest neighbours are listed, so longer bonds may be left out. An element's sites are numbered in the order in which the structure lists them.", "The remaining notes are on the crystal's structure and ground state.", "Without spin–orbit coupling, a narrow gap in r²SCAN+rVV10 of a compound of Sb, Te, Hg or Tl can be too wide as well as too narrow."], "values": {"host_band_gap_eV": 1.45}, "structure": {"cell": {"a": 12.011, "b": 3.989, "c": 11.603}, "sites": [["Sb", "4c", 0.0302, 0.25, 0.1709], ["Sb", "4c", 0.3552, 0.25, 0.9615], ["Se", "4c", 0.0531, 0.25, 0.6287], ["Se", "4c", 0.2104, 0.25, 0.306], ["Se", "4c", 0.3721, 0.25, 0.5542]], "relaxed_in": "r²SCAN+rVV10", "starting_structure": "a measured one from the Crystallography Open Database"}, "ground_state": {"method": "r²SCAN+rVV10", "program": "our DFT code", "energy_above_hull_meV_per_atom": 0, "magnetic_order": "none"}, "notes_on_the_results": {"notes": ["Charges from +1 to −1 were calculated, in a supercell of 60 atoms whose images lie 11.6 Å apart. There, at one mean-value k-point, away from Γ, VASP relaxed 30 defect structures with PBEsol, and then, with r²SCAN+rVV10, the best at each charge that the defect held. A relaxation stops, often at its first step in the second functional, once it is predicted to gain under 4 meV more in the first or 8 meV in the second, and that gain is counted. One that runs out of steps may have up to 50 meV left. The size correction (after Kumagai and Oba) uses a static permittivity of 13 to 111 by axis. Each of three sites of Se had its own search through the charges. The numbers here are for the site Se3, on which the defect costs least in r²SCAN+rVV10, to within 0.05 eV, at a charge of −1.", "VASP then relaxed the perfect cell and three of the defect's structures in HSE06, on the same lattice but without dispersion forces. The perfect cell's atoms moved by up to 0.04 Å, which gained 0.24 eV, and the defect's structures were given the same moves beforehand. The valence-band top is the perfect cell's highest level, moved by r²SCAN's step from its k-point to the true top. The gap of 1.45 eV is HSE06's by our DFT code on r²SCAN's structure, plus the 0.04 eV by which relaxing widened it at the cell's k-point. These values leave out spin–orbit coupling, which narrows the ground state's gap by 0.08 eV.", "With r²SCAN+rVV10, VASP also relaxed the states that are stable or nearly so in a larger supercell, of 120 atoms whose images lie 16.7 Å apart, and corrected them likewise. That changed their energies by −0.15 eV at +1, −0.03 eV at 0 and −0.01 eV at −1. HSE06 wasn't run in that cell, and its energies at those charges are given the same changes.", "As the Fermi level rises through the gap, the defect's charge goes from +1 to −1. (+1/−1) lies 1.26 eV above the valence-band top and 0.18 eV below the conduction-band bottom. It takes more than one electron at once (negative U), and there the charge 0 lies 0.14 eV higher.", "Counting from the valence-band top, the study from r²SCAN+rVV10's energies, in HSE06's gap of 1.41 eV on r²SCAN's structure, has (+1/−1) at 1.01 eV.", "At a charge of +1, it has 1 Sb at 1.97 Å, where Se had 2 Sb at 2.66 Å (of which 1 Sb is now 3.27 Å away), and lies 0.7 Å off the site. At a charge of −1, it has 1 Sb at 1.98 Å, where Se had 2 Sb at 2.66 Å (of which 1 Sb is now 3.67 Å away), and lies 1.2 Å off the site.", "The defect's own relaxation in HSE06 gained 0.27 eV at +1, 0.03 eV at 0 and 0.04 eV at −1.", "The following capture's numbers are only for information, and aren't settled, since one of its two states isn't counted as stable. At a charge of −1 the defect can capture a hole from the valence-band top, which frees 1.13 eV. The atoms then move, by 10.4 amu^½ Å in mass-weighted distance, and give 0.76 eV to phonons, so the emission peaks at 0.37 eV. Of that relaxation, 0.09 eV is the correction for the cell's size, mostly for the ions' polarisation beyond it. The motion and its forces are only those within the cell. By the forces that set off that motion, the phonons' mean energy is 9 meV, and so the Huang–Rhys factor is 87. That makes the band 0.19 eV wide at half its height in the cold, and 0.47 eV at 300 K. The two states' parabolas cross 0.04 eV up, which is the classical barrier to capture without light. Any error in HSE06's gap passes into these energies. This capture is at the level (0/−1), 1.13 eV above the valence-band top and 0.32 eV below the conduction-band bottom. That isn't among the levels above, since the state at a charge of 0 misses being stable by 0.14 eV where it comes nearest. In that state, with one unpaired electron and 60% of the atoms' spin on one Sb, it has 1 Sb at 1.98 Å, where Se had 2 Sb at 2.66 Å (of which 1 Sb is now 3.52 Å away), and lies 1.0 Å off the site.", "The levels on the other sites are only for information, and are from r²SCAN+rVV10's energies in the first supercell, counted from HSE06's valence-band top. On Se2 it costs 0.18 eV less in mid-gap, and has (+1/−1) at 1.14 eV. On Se1 it costs 0.18 eV less in mid-gap, and has (+1/−1) at 1.10 eV."]}, "run_times": {"this_property": ["Our DFT code, r²SCAN single point (20 atoms, 20 k-points): 16 s on 4 vCPUs (AMD EPYC).", "Our DFT code, r²SCAN single point (20 atoms, 84 k-points): 13 s on 16 vCPUs (AMD EPYC).", "Our DFT code, r²SCAN single point with band energies, 3 runs (20 atoms, 20 k-points): from 10 s (bands at 41 k-points) to 18 s (bands at 59 k-points) on 16 vCPUs (AMD EPYC), summing to 44 s.", "Our DFT code, r²SCAN single point with band energies (20 atoms, 32 k-points, bands at 4 k-points): 24 s on 4 vCPUs (AMD EPYC).", "Our DFT code, HSE06 single point with band energies (20 atoms, 32 k-points, bands at 4 k-points): 4.3 min on 32 vCPUs (AMD EPYC).", "Our DFT code, r²SCAN DFPT Γ-point phonons, permittivity and Born charges with their ground state (20 atoms, 40 k-points, 240-point k-mesh for the density and further k-points of its own for the field's response): 8.1 min on 16 vCPUs (AMD EPYC).", "Our DFT code, r²SCAN DFPT Γ-point phonons with their ground state (20 atoms, 162 k-points): 3.9 min on 16 vCPUs (AMD EPYC).", "pydefect, finite-size charge corrections, 32 runs: 2 to 4 s each on 4 vCPUs, summing to 90 s.", "Its runs, timed or not, include those on the perfect crystal, and the semilocal search for the defect's structures."]}}